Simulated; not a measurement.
{"formula": "NaLa2AgSe4", "space_group": "P2/m", "property": "electric field gradients and quadrupole couplings", "method": {"name": "r²SCAN+rVV10", "program": "dft", "known_error": "In our tests on 74 crystals, 83 quadrupole couplings of various elements lay typically 10% from the measured ones, and within 25% four times in five, though small ones can be far off."}, "notes": ["The gradients are for atoms at rest. Vzz is the tensor's principal value of largest size. A coupling is the size of eQVzz/h, for the isotope's tabulated quadrupole moment Q (Stone, IAEA, INDC(NDS)-0833, 2021). A site's number counts its element's sites in the structure's order.", "The remaining notes are on the crystal's structure and ground state.", "r²SCAN+rVV10 puts Cu's and Ag's filled d levels too high, so such a compound's gap is typically 0.6 to 1.1 eV too narrow, and can close."], "values": {"sites": {"Na": {"Vzz_1e21_V_per_m2": 0.2, "asymmetry": 0.32, "Vzz_axis": "at 62° to its shortest bond (to Se)", "isotope": "23Na", "quadrupole_coupling_size_MHz": 0.509, "highest_NQR_line_MHz": 0.259}, "Ag": {"Vzz_1e21_V_per_m2": 1.1, "asymmetry": 0.64}, "La1": {"Vzz_1e21_V_per_m2": 4.47, "asymmetry": 0.25, "isotope": "139La", "quadrupole_coupling_size_MHz": 22.3, "highest_NQR_line_MHz": 4.74}, "La2": {"Vzz_1e21_V_per_m2": 4.47, "asymmetry": 0.21, "isotope": "139La", "quadrupole_coupling_size_MHz": 22.3, "highest_NQR_line_MHz": 4.75}, "Se1": {"Vzz_1e21_V_per_m2": -4.99, "asymmetry": 0.43}, "Se2": {"Vzz_1e21_V_per_m2": 4.41, "asymmetry": 0.29}}}, "structure": {"cell": {"a": 6.992, "b": 4.355, "c": 7.549, "beta": 111.56}, "sites": [["Na", "1a", 0, 0, 0], ["Ag", "1f", 0, 0.5, 0.5], ["La", "1e", 0.5, 0.5, 0], ["La", "1g", 0.5, 0, 0.5], ["Se", "2m", 0.245, 0, 0.7455], ["Se", "2n", 0.2503, 0.5, 0.2492]], "relaxed_in": "r²SCAN+rVV10", "starting_structure": "a calculated one from the Alexandria database"}, "ground_state": {"method": "r²SCAN+rVV10", "program": "dft", "energy_above_hull_meV_per_atom": 56, "magnetic_order": "none"}, "run_times": {"this_property": ["r²SCAN+rVV10 single point with electric field gradients (8 atoms, 180 k-points): 39 s on 4 vCPUs (Intel Xeon)."]}}